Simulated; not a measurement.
{"formula": "C8H5F3N2O", "space_group": "P-1", "property": "electric field gradients and quadrupole couplings", "method": {"name": "r²SCAN+rVV10", "program": "dft", "known_error": "In our tests on 74 crystals, 83 quadrupole couplings of various elements lay typically 10% from the measured ones, and within 25% four times in five, though small ones can be far off."}, "notes": ["The gradients are for atoms at rest. Vzz is the tensor's principal value of largest size. A coupling is the size of eQVzz/h, for the isotope's tabulated quadrupole moment Q (Stone, IAEA, INDC(NDS)-0833, 2021). A site's number counts its element's sites in the structure's order.", "Our tests had no ²H, and no ¹⁴N in a molecule. Where water or a CH₃, NH₃ or NH₄ group turns, a measured coupling is an average, and can be far smaller.", "The remaining notes are on the crystal's structure and ground state.", "In a crystal of molecules, the gap in r²SCAN+rVV10 was typically 35 to 45% narrower than by G₀W₀ in our tests."], "caution": "Some of these results are doubtful; see the notes after them.", "structure": {"cell": {"a": 7, "b": 7.109, "c": 8.31, "alpha": 106.2, "beta": 93.53, "gamma": 107.46}, "sites": [["C", "2i", 0.0173, 0.251, 0.0324], ["C", "2i", 0.0531, 0.2595, 0.3267], ["C", "2i", 0.0906, 0.2991, 0.8891], ["C", "2i", 0.1377, 0.3002, 0.1877], ["C", "2i", 0.1542, 0.8365, 0.6924], ["C", "2i", 0.1985, 0.8545, 0.9888], ["C", "2i", 0.2603, 0.897, 0.5565], ["C", "2i", 0.3645, 0.4043, 0.2096], ["H", "2i", 0.1453, 0.2991, 0.4483], ["H", "2i", 0.1702, 0.8108, 0.4318], ["H", "2i", 0.2867, 0.0626, 0.5779], ["H", "2i", 0.4077, 0.8751, 0.5619], ["H", "2i", 0.4243, 0.9639, 0.8578], ["O", "2i", 0.316, 0.9163, 0.1246], ["N", "2i", 0.1423, 0.3399, 0.7696], ["N", "2i", 0.2688, 0.8888, 0.8445], ["F", "2i", 0.4096, 0.6099, 0.2418], ["F", "2i", 0.4412, 0.3327, 0.0702], ["F", "2i", 0.4621, 0.3741, 0.3391]], "relaxed_in": "r²SCAN+rVV10", "starting_structure": "a measured one from the Crystallography Open Database"}, "values": {"sites": {"C1": {"Vzz_1e21_V_per_m2": 1.15, "asymmetry": 0.49}, "C2": {"Vzz_1e21_V_per_m2": 1.57, "asymmetry": 0.52}, "C3": {"Vzz_1e21_V_per_m2": -3.39, "asymmetry": 0.01}, "C4": {"Vzz_1e21_V_per_m2": 2.83, "asymmetry": 0.64}, "C5": {"Vzz_1e21_V_per_m2": 3.68, "asymmetry": 0.95}, "C6": {"Vzz_1e21_V_per_m2": 2.57, "asymmetry": 0.85}, "C7": {"Vzz_1e21_V_per_m2": 1.3, "asymmetry": 0.57}, "C8": {"Vzz_1e21_V_per_m2": -3.7, "asymmetry": 0.05}, "H1": {"Vzz_1e21_V_per_m2": 2.82, "asymmetry": 0.09, "isotope": "2H", "quadrupole_coupling_size_MHz": 0.195, "highest_NQR_line_MHz": 0.151}, "H2": {"Vzz_1e21_V_per_m2": 2.77, "asymmetry": 0.04, "isotope": "2H", "quadrupole_coupling_size_MHz": 0.191, "highest_NQR_line_MHz": 0.145}, "H3": {"Vzz_1e21_V_per_m2": 2.71, "asymmetry": 0.03, "isotope": "2H", "quadrupole_coupling_size_MHz": 0.187, "highest_NQR_line_MHz": 0.142}, "H4": {"Vzz_1e21_V_per_m2": 2.8, "asymmetry": 0.05, "isotope": "2H", "quadrupole_coupling_size_MHz": 0.193, "highest_NQR_line_MHz": 0.148}, "H5": {"Vzz_1e21_V_per_m2": 2.33, "asymmetry": 0.22, "isotope": "2H", "quadrupole_coupling_size_MHz": 0.161, "highest_NQR_line_MHz": 0.13}, "O": {"Vzz_1e21_V_per_m2": -13.0, "asymmetry": 0.63, "isotope": "17O", "quadrupole_coupling_size_MHz": 8.07, "highest_NQR_line_MHz": 2.27}, "N1": {"Vzz_1e21_V_per_m2": -7.86, "asymmetry": 0.18, "Vzz_axis": "towards a neighbouring C", "isotope": "14N", "quadrupole_coupling_size_MHz": 3.89, "highest_NQR_line_MHz": 3.08}, "N2": {"Vzz_1e21_V_per_m2": -3.54, "asymmetry": 0.87, "Vzz_axis": "at 90° to the line to its nearest atom, an H", "isotope": "14N", "quadrupole_coupling_size_MHz": 1.75, "highest_NQR_line_MHz": 1.69}, "F1": {"Vzz_1e21_V_per_m2": 27.5, "asymmetry": 0.05}, "F2": {"Vzz_1e21_V_per_m2": 27.4, "asymmetry": 0.03}, "F3": {"Vzz_1e21_V_per_m2": 27.6, "asymmetry": 0.03}}}, "ground_state": {"method": "r²SCAN+rVV10", "program": "dft", "energy_above_hull_meV_per_atom": 266, "magnetic_order": "none"}, "notes_on_the_results": {"notes": ["By Löwdin's projections, N1's p orbital along the axis of Vzz holds 1.49 electrons, and the two across it 1.11 each on average; N2's p orbital along the axis of Vzz holds 1.46 electrons, and the two across it 1.26 each on average. These counts move charge from anions to cations, so they compare only between sites with like neighbours, and to about 0.03 electron. In our tests such counts followed large changes of a gradient, but not always those of about 10%.", "Where the asymmetry is near 1, Vzz's sign and axis say little.", "The remaining notes are on the crystal's structure and ground state.", "Its volume ends 10% smaller and its cell's b ends 6% shorter than in the measured structure from which it began. The calculation leaves out thermal and zero-point expansion."]}, "run_times": {"this_property": ["r²SCAN+rVV10 single point with electric field gradients (38 atoms, 120 k-points): 22 s on 16 vCPUs (AMD EPYC).", "r²SCAN+rVV10 single point (38 atoms, 120 k-points): 15 s on 16 vCPUs (AMD EPYC).", "Together these used 9.9 vCPU-minutes."]}}